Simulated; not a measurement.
{"material": "amorphous CaTiO₃ on GaN", "family": "amorphous insulators on GaN and silicon carbide", "design": {"channel": "GaN", "host": "Ca", "guest": "Ti", "share": 0.5, "nitrogen": 0}, "what": "one periodic stack of amorphous CaTiO₃ and GaN(0001), with two interfaces", "formula": "Ca22Ga120Ti22H18N120O75", "method": "Quenched from the melt with the learned potential PET-MAD, and partly relaxed in r²SCAN with the channel's inner planes held. The barriers use this stack's line-up, HSE06 edges for the channel, and dielectric-dependent PBE0 edges for the vibrating glass. The channel is two mirrored halves, whose backs are capped with hydrogen and face each other across a gap.", "check_against_measurements": {"summary": "Barriers for holes were compared with 18 photoemission values from three groups, mostly of simple oxides on GaN. A change of insulator within one group's values was 0.63 eV off, against 1.03 eV for predicting no change, but among the metal oxides alone it was hardly better than predicting no change. Barriers for electrons failed the same check (1.6 eV off, no better than no change), and oxynitrides, the interface's own dipole and the other properties are unchecked.", "properties": {"barrier for holes": {"bar": "missed, with an error in a change of 0.63 eV, where 0.5 was allowed and predicting no change gives 1.03", "least_change_taken_as_resolved": "0.65 eV"}}, "failed": {"barrier for electrons": "an error in a change of 1.63 eV, against a bar of 0.50 and 1.60 for predicting no change"}}, "known_limit": "Against 12 measured cases on GaN and SiC, ten of this method's conduction edges were within about 0.8 eV, as often high as low. MgO's was about 3 eV too low, and that of an oxide of Al and Ti 1.5 eV too high. So a change in the barrier for electrons between insulators was no better than predicting none.", "caveats": ["By our own rule, a cell is partly crystallised if its cations' strongest Bragg peak is over half a perfect crystal's. Glassy ones have 0.15 to 0.4 of it, and some lie between.", "The hybrid's gaps of these glasses can miss those of real films by about 2 eV either way. Silica's is 9.9 eV against a measured 8.9 (Afanas'ev and Stesmans, 2000), and MgO's barriers on GaN are 2.3 eV for holes and 0.1 for electrons, against a measured 1.2 and 2.8 (Supardan and colleagues, 2019)."], "against_photoemission": "This very pair wasn't compared. In the check's TiO₂ on GaN, the insulator's conduction edge over the channel's valence edge is 0.53 eV above one group's measured value, and the barrier for holes is 0.34 eV above one group's measured value. This design may miss by another amount.", "quench_ps": 14.4, "partly_crystallised": false, "strongest_bragg_peak_of_the_cations": 0.301, "barriers_ev": {"electrons": 1.818, "holes": 0.762}, "r2scan_gap_at_one_k_point_ev": 2.143, "largest_force_left_ev_angstrom": 0.1, "structure_from_learned_potential": {"lattice_angstrom": [[9.567, 5.524, 0.0], [-9.567, 5.524, 0.0], [0.0, 0.0, 47.952]], "sites_fractional": [["Ga", 0.9936, 0.4965, 0.5868], ["Ga", 0.1661, 0.8335, 0.5853], ["Ga", 0.0002, 0.0081, 0.5875], ["Ga", 0.168, 0.3365, 0.5849], ["Ga", 0.3307, 0.6679, 0.587], ["Ga", 0.3304, 0.1626, 0.5814], ["Ga", 0.4954, 0.4971, 0.5835], ["Ga", 0.6633, 0.8344, 0.5841], ["Ga", 0.4965, 0.9995, 0.586], ["Ga", 0.6626, 0.3317, 0.5851], ["Ga", 0.831, 0.6684, 0.5829], ["Ga", 0.8298, 0.1644, 0.5867], ["N", 0.1608, 0.6622, 0.5725], ["N", 0.3313, 0.9959, 0.5704], ["N", 0.1648, 0.1693, 0.5711], ["N", 0.3315, 0.5037, 0.5717], ["N", 0.4957, 0.8334, 0.5722], ["N", 0.4981, 0.3322, 0.5709], ["N", 0.6629, 0.6665, 0.5705], ["N", 0.8322, 0.0007, 0.5724], ["N", 0.6645, 0.1644, 0.5722], ["N", 0.8303, 0.499, 0.5718], ["N", 0.0006, 0.8399, 0.573], ["N", 0.9978, 0.3317, 0.573], ["Ga", 0.1659, 0.6656, 0.5317], ["Ga", 0.3334, 0.9986, 0.5304], ["Ga", 0.1655, 0.1668, 0.5307], ["Ga", 0.3329, 0.501, 0.531], ["Ga", 0.4989, 0.8332, 0.5314], ["Ga", 0.5006, 0.3336, 0.5304], ["Ga", 0.6661, 0.6668, 0.5304], ["Ga", 0.8338, 0.0005, 0.5315], ["Ga", 0.6663, 0.1658, 0.5315], ["Ga", 0.8333, 0.4994, 0.5311], ["Ga", 0.001, 0.8354, 0.5316], ["Ga", 0.9995, 0.3331, 0.5317], ["N", 0.0, 0.5, 0.5176], ["N", 0.1667, 0.8333, 0.5176], ["N", 0.0, 0.0, 0.5176], ["N", 0.1667, 0.3333, 0.5176], ["N", 0.3333, 0.6667, 0.5176], ["N", 0.3333, 0.1667, 0.5176], ["N", 0.5, 0.5, 0.5176], ["N", 0.6667, 0.8333, 0.5176], ["N", 0.5, 0.0, 0.5176], ["N", 0.6667, 0.3333, 0.5176], ["N", 0.8333, 0.6667, 0.5176], ["N", 0.8333, 0.1667, 0.5176], ["Ga", 0.0, 0.5, 0.4768], ["Ga", 0.1667, 0.8333, 0.4768], ["Ga", 0.0, 0.0, 0.4768], ["Ga", 0.1667, 0.3333, 0.4768], ["Ga", 0.3333, 0.6667, 0.4768], ["Ga", 0.3333, 0.1667, 0.4768], ["Ga", 0.5, 0.5, 0.4768], ["Ga", 0.6667, 0.8333, 0.4768], ["Ga", 0.5, 0.0, 0.4768], ["Ga", 0.6667, 0.3333, 0.4768], ["Ga", 0.8333, 0.6667, 0.4768], ["Ga", 0.8333, 0.1667, 0.4768], ["N", 0.1667, 0.6667, 0.4634], ["N", 0.3333, 1.0, 0.4634], ["N", 0.1667, 0.1667, 0.4634], ["N", 0.3333, 0.5, 0.4634], ["N", 0.5, 0.8333, 0.4634], ["N", 0.5, 0.3333, 0.4634], ["N", 0.6667, 0.6667, 0.4634], ["N", 0.8333, 1.0, 0.4634], ["N", 0.6667, 0.1667, 0.4634], ["N", 0.8333, 0.5, 0.4634], ["N", 0.0, 0.8333, 0.4634], ["N", 1.0, 0.3333, 0.4634], ["Ga", 0.1667, 0.6667, 0.4226], ["Ga", 0.3333, 1.0, 0.4226], ["Ga", 0.1667, 0.1667, 0.4226], ["Ga", 0.3333, 0.5, 0.4226], ["Ga", 0.5, 0.8333, 0.4226], ["Ga", 0.5, 0.3333, 0.4226], ["Ga", 0.6667, 0.6667, 0.4226], ["Ga", 0.8333, 1.0, 0.4226], ["Ga", 0.6667, 0.1667, 0.4226], ["Ga", 0.8333, 0.5, 0.4226], ["Ga", 0.0, 0.8333, 0.4226], ["Ga", 1.0, 0.3333, 0.4226], ["N", 0.0, 0.5, 0.4093], ["N", 0.1667, 0.8333, 0.4093], ["N", 0.0, 0.0, 0.4093], ["N", 0.1667, 0.3333, 0.4093], ["N", 0.3333, 0.6667, 0.4093], ["N", 0.3333, 0.1667, 0.4093], ["N", 0.5, 0.5, 0.4093], ["N", 0.6667, 0.8333, 0.4093], ["N", 0.5, 0.0, 0.4093], ["N", 0.6667, 0.3333, 0.4093], ["N", 0.8333, 0.6667, 0.4093], ["N", 0.8333, 0.1667, 0.4093], ["Ga", 0.0, 0.5, 0.3685], ["Ga", 0.1667, 0.8333, 0.3685], ["Ga", 0.0, 0.0, 0.3685], ["Ga", 0.1667, 0.3333, 0.3685], ["Ga", 0.3333, 0.6667, 0.3685], ["Ga", 0.3333, 0.1667, 0.3685], ["Ga", 0.5, 0.5, 0.3685], ["Ga", 0.6667, 0.8333, 0.3685], ["Ga", 0.5, 0.0, 0.3685], ["Ga", 0.6667, 0.3333, 0.3685], ["Ga", 0.8333, 0.6667, 0.3685], ["Ga", 0.8333, 0.1667, 0.3685], ["N", 0.1667, 0.6667, 0.3551], ["N", 0.3333, 1.0, 0.3551], ["N", 0.1667, 0.1667, 0.3551], ["N", 0.3333, 0.5, 0.3551], ["N", 0.5, 0.8333, 0.3551], ["N", 0.5, 0.3333, 0.3551], ["N", 0.6667, 0.6667, 0.3551], ["N", 0.8333, 1.0, 0.3551], ["N", 0.6667, 0.1667, 0.3551], ["N", 0.8333, 0.5, 0.3551], ["N", 0.0, 0.8333, 0.3551], ["N", 1.0, 0.3333, 0.3551], ["H", 0.3333, 1.0, 0.3338], ["H", 0.1667, 0.1667, 0.3338], ["H", 0.3333, 0.5, 0.3338], ["H", 0.5, 0.8333, 0.3338], ["H", 0.6667, 0.6667, 0.3338], ["H", 0.6667, 0.1667, 0.3338], ["H", 0.8333, 0.5, 0.3338], ["H", 0.0, 0.8333, 0.3338], ["H", 1.0, 0.3333, 0.3338], ["Ga", 0.0031, 0.4996, 0.0004], ["Ga", 0.1727, 0.8329, 0.003], ["Ga", 0.0059, 0.0011, 0.0008], ["Ga", 0.1669, 0.3361, 0.0004], ["Ga", 0.3359, 0.6646, 0.0079], ["Ga", 0.3389, 0.1666, 0.9979], ["Ga", 0.4962, 0.4924, 0.9969], ["Ga", 0.6695, 0.8346, 0.9974], ["Ga", 0.5033, 0.0001, 0.0007], ["Ga", 0.6702, 0.3341, 0.0004], ["Ga", 0.8331, 0.6653, 0.0014], ["Ga", 0.8362, 0.1699, 0.9996], ["N", 0.1693, 0.6649, 0.0151], ["N", 0.3372, 0.0016, 0.0138], ["N", 0.1729, 0.1697, 0.0123], ["N", 0.3359, 0.4983, 0.0141], ["N", 0.5034, 0.8333, 0.0133], ["N", 0.5014, 0.3324, 0.0132], ["N", 0.6633, 0.6644, 0.0119], ["N", 0.8364, 0.0007, 0.0122], ["N", 0.6698, 0.1659, 0.0138], ["N", 0.8367, 0.5005, 0.0135], ["N", 0.0028, 0.8328, 0.0142], ["N", 0.0007, 0.3329, 0.0145], ["Ga", 0.1653, 0.6659, 0.0557], ["Ga", 0.3345, 0.0016, 0.0543], ["Ga", 0.1682, 0.167, 0.0536], ["Ga", 0.3341, 0.4976, 0.055], ["Ga", 0.5028, 0.8355, 0.0548], ["Ga", 0.5, 0.3332, 0.0536], ["Ga", 0.6653, 0.666, 0.0531], ["Ga", 0.8337, 0.0003, 0.0535], ["Ga", 0.6679, 0.1673, 0.0542], ["Ga", 0.8335, 0.4997, 0.0542], ["Ga", 0.9997, 0.8333, 0.0547], ["Ga", 0.9998, 0.3328, 0.0544], ["N", 0.0, 0.5, 0.0675], ["N", 0.1667, 0.8333, 0.0675], ["N", 0.0, 0.0, 0.0675], ["N", 0.1667, 0.3333, 0.0675], ["N", 0.3333, 0.6667, 0.0675], ["N", 0.3333, 0.1667, 0.0675], ["N", 0.5, 0.5, 0.0675], ["N", 0.6667, 0.8333, 0.0675], ["N", 0.5, 0.0, 0.0675], ["N", 0.6667, 0.3333, 0.0675], ["N", 0.8333, 0.6667, 0.0675], ["N", 0.8333, 0.1667, 0.0675], ["Ga", 0.0, 0.5, 0.1083], ["Ga", 0.1667, 0.8333, 0.1083], ["Ga", 0.0, 0.0, 0.1083], ["Ga", 0.1667, 0.3333, 0.1083], ["Ga", 0.3333, 0.6667, 0.1083], ["Ga", 0.3333, 0.1667, 0.1083], ["Ga", 0.5, 0.5, 0.1083], ["Ga", 0.6667, 0.8333, 0.1083], ["Ga", 0.5, 0.0, 0.1083], ["Ga", 0.6667, 0.3333, 0.1083], ["Ga", 0.8333, 0.6667, 0.1083], ["Ga", 0.8333, 0.1667, 0.1083], ["N", 0.1667, 0.6667, 0.1217], ["N", 0.3333, 1.0, 0.1217], ["N", 0.1667, 0.1667, 0.1217], ["N", 0.3333, 0.5, 0.1217], ["N", 0.5, 0.8333, 0.1217], ["N", 0.5, 0.3333, 0.1217], ["N", 0.6667, 0.6667, 0.1217], ["N", 0.8333, 1.0, 0.1217], ["N", 0.6667, 0.1667, 0.1217], ["N", 0.8333, 0.5, 0.1217], ["N", 0.0, 0.8333, 0.1217], ["N", 1.0, 0.3333, 0.1217], ["Ga", 0.1667, 0.6667, 0.1625], ["Ga", 0.3333, 1.0, 0.1625], ["Ga", 0.1667, 0.1667, 0.1625], ["Ga", 0.3333, 0.5, 0.1625], ["Ga", 0.5, 0.8333, 0.1625], ["Ga", 0.5, 0.3333, 0.1625], ["Ga", 0.6667, 0.6667, 0.1625], ["Ga", 0.8333, 1.0, 0.1625], ["Ga", 0.6667, 0.1667, 0.1625], ["Ga", 0.8333, 0.5, 0.1625], ["Ga", 0.0, 0.8333, 0.1625], ["Ga", 1.0, 0.3333, 0.1625], ["N", 0.0, 0.5, 0.1758], ["N", 0.1667, 0.8333, 0.1758], ["N", 0.0, 0.0, 0.1758], ["N", 0.1667, 0.3333, 0.1758], ["N", 0.3333, 0.6667, 0.1758], ["N", 0.3333, 0.1667, 0.1758], ["N", 0.5, 0.5, 0.1758], ["N", 0.6667, 0.8333, 0.1758], ["N", 0.5, 0.0, 0.1758], ["N", 0.6667, 0.3333, 0.1758], ["N", 0.8333, 0.6667, 0.1758], ["N", 0.8333, 0.1667, 0.1758], ["Ga", 0.0, 0.5, 0.2166], ["Ga", 0.1667, 0.8333, 0.2166], ["Ga", 0.0, 0.0, 0.2166], ["Ga", 0.1667, 0.3333, 0.2166], ["Ga", 0.3333, 0.6667, 0.2166], ["Ga", 0.3333, 0.1667, 0.2166], ["Ga", 0.5, 0.5, 0.2166], ["Ga", 0.6667, 0.8333, 0.2166], ["Ga", 0.5, 0.0, 0.2166], ["Ga", 0.6667, 0.3333, 0.2166], ["Ga", 0.8333, 0.6667, 0.2166], ["Ga", 0.8333, 0.1667, 0.2166], ["N", 0.1667, 0.6667, 0.23], ["N", 0.3333, 1.0, 0.23], ["N", 0.1667, 0.1667, 0.23], ["N", 0.3333, 0.5, 0.23], ["N", 0.5, 0.8333, 0.23], ["N", 0.5, 0.3333, 0.23], ["N", 0.6667, 0.6667, 0.23], ["N", 0.8333, 1.0, 0.23], ["N", 0.6667, 0.1667, 0.23], ["N", 0.8333, 0.5, 0.23], ["N", 0.0, 0.8333, 0.23], ["N", 1.0, 0.3333, 0.23], ["H", 0.3333, 1.0, 0.2513], ["H", 0.1667, 0.1667, 0.2513], ["H", 0.3333, 0.5, 0.2513], ["H", 0.5, 0.8333, 0.2513], ["H", 0.6667, 0.6667, 0.2513], ["H", 0.6667, 0.1667, 0.2513], ["H", 0.8333, 0.5, 0.2513], ["H", 0.0, 0.8333, 0.2513], ["H", 1.0, 0.3333, 0.2513], ["O", 0.2012, 0.3528, 0.6241], ["O", 0.5066, 0.5046, 0.6219], ["Ti", 0.9355, 0.5895, 0.8225], ["Ca", 0.9112, 0.4471, 0.7127], ["O", 0.0349, 0.7888, 0.9162], ["Ti", 0.739, 0.8823, 0.8702], ["O", 0.847, 0.6838, 0.9628], ["O", 0.7236, 0.7549, 0.8448], ["Ca", 0.6328, 0.319, 0.8173], ["O", 0.1077, 0.3611, 0.7858], ["O", 0.2174, 0.7352, 0.8723], ["O", 0.0094, 0.4335, 0.9111], ["Ca", 0.0675, 0.5016, 0.8666], ["O", 0.0299, 0.501, 0.9631], ["Ca", 0.6114, 0.0208, 0.6944], ["O", 0.8213, 0.469, 0.671], ["Ca", 0.5683, 0.9223, 0.9221], ["O", 0.9544, 0.9723, 0.8698], ["Ti", 0.0212, 0.1561, 0.8823], ["O", 0.1577, 0.5547, 0.7134], ["Ti", 0.3109, 0.8206, 0.6457], ["O", 0.2065, 0.8599, 0.7185], ["O", 0.0119, 0.7742, 0.832], ["O", 0.0283, 0.9578, 0.7382], ["O", 0.1707, 0.8201, 0.6234], ["O", 0.0527, 0.2134, 0.9198], ["O", 0.7917, 0.5212, 0.7987], ["Ca", 0.131, 0.552, 0.7632], ["O", 0.9678, 0.8438, 0.6801], ["O", 0.0232, 0.2827, 0.859], ["O", 0.5728, 0.1429, 0.9124], ["O", 0.4227, 0.8165, 0.6832], ["Ti", 0.2211, 0.2154, 0.6408], ["O", 0.484, 0.3472, 0.8476], ["Ti", 0.2695, 0.7383, 0.7067], ["Ca", 0.1981, 0.3865, 0.827], ["Ca", 0.8678, 0.0173, 0.9379], ["O", 0.7674, 0.7641, 0.7247], ["O", 0.8608, 0.193, 0.9609], ["O", 0.1009, 0.5937, 0.8126], ["Ca", 0.9771, 0.6851, 0.6503], ["O", 0.0252, 0.988, 0.962], ["Ti", 0.6594, 0.0506, 0.8197], ["O", 0.9203, 0.2825, 0.6706], ["O", 0.3135, 0.1407, 0.6193], ["O", 0.0218, 0.0681, 0.6251], ["Ca", 0.7517, 0.5809, 0.7575], ["Ca", 0.9151, 0.9132, 0.8195], ["O", 0.359, 0.1617, 0.9589], ["Ca", 0.2516, 0.8473, 0.8178], ["Ti", 0.8003, 0.3309, 0.6471], ["Ti", 0.0878, 0.8327, 0.7473], ["O", 0.2084, 0.1928, 0.8203], ["O", 0.7703, 0.2001, 0.7966], ["Ca", 0.1528, 0.6638, 0.9277], ["Ca", 0.5566, 0.5655, 0.8618], ["O", 0.3775, 0.253, 0.6646], ["O", 0.8081, 0.062, 0.8952], ["Ca", 0.2793, 0.2866, 0.9343], ["Ti", 0.9298, 0.2345, 0.7762], ["O", 0.8251, 0.1642, 0.6257], ["Ca", 0.1473, 0.486, 0.6545], ["Ti", 0.5058, 0.2249, 0.7442], ["O", 0.2178, 0.1975, 0.8824], ["Ti", 0.6524, 0.6623, 0.6341], ["Ti", 0.5263, 0.1657, 0.9463], ["Ca", 0.1002, 0.8748, 0.8733], ["O", 0.6585, 0.8182, 0.6224], ["O", 0.8118, 0.6691, 0.621], ["O", 0.4954, 0.9253, 0.7972], ["Ti", 0.3748, 0.7224, 0.8776], ["O", 0.3584, 0.7597, 0.7456], ["O", 0.8608, 0.464, 0.8516], ["O", 0.6758, 0.7532, 0.8992], ["O", 0.1675, 0.6943, 0.6699], ["Ti", 0.84, 0.9092, 0.7537], ["O", 0.9465, 0.0738, 0.7758], ["Ca", 0.1933, 0.0458, 0.6969], ["O", 0.6708, 0.8471, 0.9594], ["O", 0.1026, 0.1798, 0.671], ["O", 0.614, 0.2001, 0.6703], ["O", 0.3319, 0.992, 0.6674], ["O", 0.319, 0.6788, 0.6257], ["O", 0.6774, 0.9305, 0.7491], ["O", 0.7776, 0.0062, 0.8348], ["O", 0.9213, 0.3188, 0.7461], ["O", 0.6693, 0.6502, 0.6721], ["O", 0.1631, 0.8084, 0.965], ["O", 0.9785, 0.6414, 0.7478], ["Ti", 0.8046, 0.8166, 0.6889], ["O", 0.3404, 0.5589, 0.8601], ["Ca", 0.7563, 0.2338, 0.8805], ["Ti", 0.5109, 0.9161, 0.7588], ["O", 0.6642, 0.3184, 0.9625], ["O", 0.4828, 0.2522, 0.7796], ["O", 0.5283, 0.0646, 0.7379], ["O", 0.5102, 0.007, 0.9625], ["O", 0.7993, 0.9826, 0.6779], ["Ti", 0.0189, 0.8234, 0.9508], ["Ca", 0.2138, 0.141, 0.7735], ["Ca", 0.6494, 0.6515, 0.9402], ["O", 0.6509, 0.3876, 0.7279], ["O", 0.168, 0.3601, 0.9627], ["O", 0.3715, 0.7147, 0.9153], ["O", 0.1853, 0.9138, 0.7783], ["O", 0.3399, 0.1884, 0.731], ["O", 0.6177, 0.1424, 0.8439], ["Ca", 0.5946, 0.4091, 0.6833], ["O", 0.9626, 0.4699, 0.6255], ["O", 0.8131, 0.7903, 0.7795], ["Ti", 0.9223, 0.1246, 0.6543], ["O", 0.4705, 0.4738, 0.9596], ["Ti", 0.3107, 0.1898, 0.8498], ["Ti", 0.4527, 0.1353, 0.647], ["Ti", 0.0122, 0.3449, 0.9432], ["O", 0.6495, 0.3039, 0.6233], ["O", 0.5487, 0.8683, 0.8705], ["O", 0.2932, 0.0216, 0.8484], ["O", 0.4652, 0.9919, 0.6246]]}, "structure_after_r2scan": {"lattice_angstrom": [[9.567, 5.524, 0.0], [-9.567, 5.524, 0.0], [0.0, 0.0, 47.952]], "sites_fractional": [["Ga", 0.9945, 0.4965, 0.5867], ["Ga", 0.1666, 0.8334, 0.5851], ["Ga", 0.0011, 0.0086, 0.5874], ["Ga", 0.1693, 0.3367, 0.5849], ["Ga", 0.3312, 0.6682, 0.5867], ["Ga", 0.3308, 0.1622, 0.5814], ["Ga", 0.4963, 0.4972, 0.5833], ["Ga", 0.6643, 0.8345, 0.5842], ["Ga", 0.4972, 0.9997, 0.5857], ["Ga", 0.6637, 0.3319, 0.5851], ["Ga", 0.832, 0.6683, 0.5828], ["Ga", 0.8308, 0.1648, 0.5867], ["N", 0.1614, 0.6624, 0.5723], ["N", 0.3319, 0.996, 0.5703], ["N", 0.1658, 0.1696, 0.571], ["N", 0.3325, 0.5038, 0.5717], ["N", 0.4969, 0.8336, 0.5721], ["N", 0.4987, 0.3318, 0.5709], ["N", 0.6638, 0.6666, 0.5705], ["N", 0.833, 0.0011, 0.5724], ["N", 0.6656, 0.1648, 0.5722], ["N", 0.8312, 0.499, 0.5718], ["N", 0.0012, 0.8401, 0.5729], ["N", 0.9989, 0.3319, 0.573], ["Ga", 0.1659, 0.6656, 0.5317], ["Ga", 0.3334, 0.9986, 0.5304], ["Ga", 0.1657, 0.1669, 0.5308], ["Ga", 0.333, 0.501, 0.5311], ["Ga", 0.4991, 0.8333, 0.5314], ["Ga", 0.5007, 0.3336, 0.5305], ["Ga", 0.6662, 0.6669, 0.5304], ["Ga", 0.8339, 0.0006, 0.5315], ["Ga", 0.6665, 0.1659, 0.5315], ["Ga", 0.8334, 0.4995, 0.5311], ["Ga", 0.0011, 0.8355, 0.5316], ["Ga", 0.9997, 0.3332, 0.5318], ["N", 0.0, 0.5, 0.5176], ["N", 0.1667, 0.8333, 0.5176], ["N", 0.0, 0.0, 0.5176], ["N", 0.1667, 0.3333, 0.5176], ["N", 0.3333, 0.6667, 0.5176], ["N", 0.3333, 0.1667, 0.5176], ["N", 0.5, 0.5, 0.5176], ["N", 0.6667, 0.8333, 0.5176], ["N", 0.5, 0.0, 0.5176], ["N", 0.6667, 0.3333, 0.5176], ["N", 0.8333, 0.6667, 0.5176], ["N", 0.8333, 0.1667, 0.5176], ["Ga", 0.0, 0.5, 0.4768], ["Ga", 0.1667, 0.8333, 0.4768], ["Ga", 0.0, 0.0, 0.4768], ["Ga", 0.1667, 0.3333, 0.4768], ["Ga", 0.3333, 0.6667, 0.4768], ["Ga", 0.3333, 0.1667, 0.4768], ["Ga", 0.5, 0.5, 0.4768], ["Ga", 0.6667, 0.8333, 0.4768], ["Ga", 0.5, 0.0, 0.4768], ["Ga", 0.6667, 0.3333, 0.4768], ["Ga", 0.8333, 0.6667, 0.4768], ["Ga", 0.8333, 0.1667, 0.4768], ["N", 0.1667, 0.6667, 0.4634], ["N", 0.3333, 1.0, 0.4634], ["N", 0.1667, 0.1667, 0.4634], ["N", 0.3333, 0.5, 0.4634], ["N", 0.5, 0.8333, 0.4634], ["N", 0.5, 0.3333, 0.4634], ["N", 0.6667, 0.6667, 0.4634], ["N", 0.8333, 1.0, 0.4634], ["N", 0.6667, 0.1667, 0.4634], ["N", 0.8333, 0.5, 0.4634], ["N", 0.0, 0.8333, 0.4634], ["N", 1.0, 0.3333, 0.4634], ["Ga", 0.1667, 0.6667, 0.4226], ["Ga", 0.3333, 1.0, 0.4226], ["Ga", 0.1667, 0.1667, 0.4226], ["Ga", 0.3333, 0.5, 0.4226], ["Ga", 0.5, 0.8333, 0.4226], ["Ga", 0.5, 0.3333, 0.4226], ["Ga", 0.6667, 0.6667, 0.4226], ["Ga", 0.8333, 1.0, 0.4226], ["Ga", 0.6667, 0.1667, 0.4226], ["Ga", 0.8333, 0.5, 0.4226], ["Ga", 0.0, 0.8333, 0.4226], ["Ga", 1.0, 0.3333, 0.4226], ["N", 0.0, 0.5, 0.4093], ["N", 0.1667, 0.8333, 0.4093], ["N", 0.0, 0.0, 0.4093], ["N", 0.1667, 0.3333, 0.4093], ["N", 0.3333, 0.6667, 0.4093], ["N", 0.3333, 0.1667, 0.4093], ["N", 0.5, 0.5, 0.4093], ["N", 0.6667, 0.8333, 0.4093], ["N", 0.5, 0.0, 0.4093], ["N", 0.6667, 0.3333, 0.4093], ["N", 0.8333, 0.6667, 0.4093], ["N", 0.8333, 0.1667, 0.4093], ["Ga", 0.0, 0.5, 0.3685], ["Ga", 0.1667, 0.8333, 0.3685], ["Ga", 0.0, 0.0, 0.3685], ["Ga", 0.1667, 0.3333, 0.3685], ["Ga", 0.3333, 0.6667, 0.3685], ["Ga", 0.3333, 0.1667, 0.3685], ["Ga", 0.5, 0.5, 0.3685], ["Ga", 0.6667, 0.8333, 0.3685], ["Ga", 0.5, 0.0, 0.3685], ["Ga", 0.6667, 0.3333, 0.3685], ["Ga", 0.8333, 0.6667, 0.3685], ["Ga", 0.8333, 0.1667, 0.3685], ["N", 0.1667, 0.6667, 0.3551], ["N", 0.3333, 1.0, 0.3551], ["N", 0.1667, 0.1667, 0.3551], ["N", 0.3333, 0.5, 0.3551], ["N", 0.5, 0.8333, 0.3551], ["N", 0.5, 0.3333, 0.3551], ["N", 0.6667, 0.6667, 0.3551], ["N", 0.8333, 1.0, 0.3551], ["N", 0.6667, 0.1667, 0.3551], ["N", 0.8333, 0.5, 0.3551], ["N", 0.0, 0.8333, 0.3551], ["N", 1.0, 0.3333, 0.3551], ["H", 0.3333, 1.0, 0.3338], ["H", 0.1667, 0.1667, 0.3338], ["H", 0.3333, 0.5, 0.3338], ["H", 0.5, 0.8333, 0.3338], ["H", 0.6667, 0.6667, 0.3338], ["H", 0.6667, 0.1667, 0.3338], ["H", 0.8333, 0.5, 0.3338], ["H", 0.0, 0.8333, 0.3338], ["H", 1.0, 0.3333, 0.3338], ["Ga", 0.0022, 0.4996, 0.9998], ["Ga", 0.1717, 0.8326, 0.0022], ["Ga", 0.0054, 0.0024, 0.0008], ["Ga", 0.1656, 0.3365, 1.0], ["Ga", 0.3351, 0.6651, 0.0068], ["Ga", 0.338, 0.1668, 0.9979], ["Ga", 0.4945, 0.4917, 0.9968], ["Ga", 0.6676, 0.8335, 0.9971], ["Ga", 0.5028, 0.0009, 0.0005], ["Ga", 0.669, 0.3344, 0.0], ["Ga", 0.8315, 0.6652, 0.0014], ["Ga", 0.8353, 0.1711, 0.9995], ["N", 0.1684, 0.665, 0.0146], ["N", 0.336, 0.0012, 0.0135], ["N", 0.1726, 0.1706, 0.0124], ["N", 0.3346, 0.4987, 0.0138], ["N", 0.5026, 0.8338, 0.0131], ["N", 0.5007, 0.3322, 0.0132], ["N", 0.6619, 0.664, 0.012], ["N", 0.8351, 0.0009, 0.012], ["N", 0.669, 0.1668, 0.0138], ["N", 0.8362, 0.5007, 0.0133], ["N", 0.0023, 0.8333, 0.014], ["N", 0.0001, 0.3337, 0.0144], ["Ga", 0.1652, 0.666, 0.0553], ["Ga", 0.3342, 0.0014, 0.0541], ["Ga", 0.1683, 0.1674, 0.0535], ["Ga", 0.3339, 0.4979, 0.0546], ["Ga", 0.5024, 0.8353, 0.0545], ["Ga", 0.4999, 0.3333, 0.0535], ["Ga", 0.6649, 0.6659, 0.0531], ["Ga", 0.8334, 0.0004, 0.0533], ["Ga", 0.6677, 0.1674, 0.054], ["Ga", 0.8334, 0.4996, 0.054], ["Ga", 0.9998, 0.8334, 0.0544], ["Ga", 0.9997, 0.333, 0.0543], ["N", 0.0, 0.5, 0.0675], ["N", 0.1667, 0.8333, 0.0675], ["N", 0.0, 0.0, 0.0675], ["N", 0.1667, 0.3333, 0.0675], ["N", 0.3333, 0.6667, 0.0675], ["N", 0.3333, 0.1667, 0.0675], ["N", 0.5, 0.5, 0.0675], ["N", 0.6667, 0.8333, 0.0675], ["N", 0.5, 0.0, 0.0675], ["N", 0.6667, 0.3333, 0.0675], ["N", 0.8333, 0.6667, 0.0675], ["N", 0.8333, 0.1667, 0.0675], ["Ga", 0.0, 0.5, 0.1083], ["Ga", 0.1667, 0.8333, 0.1083], ["Ga", 0.0, 0.0, 0.1083], ["Ga", 0.1667, 0.3333, 0.1083], ["Ga", 0.3333, 0.6667, 0.1083], ["Ga", 0.3333, 0.1667, 0.1083], ["Ga", 0.5, 0.5, 0.1083], ["Ga", 0.6667, 0.8333, 0.1083], ["Ga", 0.5, 0.0, 0.1083], ["Ga", 0.6667, 0.3333, 0.1083], ["Ga", 0.8333, 0.6667, 0.1083], ["Ga", 0.8333, 0.1667, 0.1083], ["N", 0.1667, 0.6667, 0.1217], ["N", 0.3333, 1.0, 0.1217], ["N", 0.1667, 0.1667, 0.1217], ["N", 0.3333, 0.5, 0.1217], ["N", 0.5, 0.8333, 0.1217], ["N", 0.5, 0.3333, 0.1217], ["N", 0.6667, 0.6667, 0.1217], ["N", 0.8333, 1.0, 0.1217], ["N", 0.6667, 0.1667, 0.1217], ["N", 0.8333, 0.5, 0.1217], ["N", 0.0, 0.8333, 0.1217], ["N", 1.0, 0.3333, 0.1217], ["Ga", 0.1667, 0.6667, 0.1625], ["Ga", 0.3333, 1.0, 0.1625], ["Ga", 0.1667, 0.1667, 0.1625], ["Ga", 0.3333, 0.5, 0.1625], ["Ga", 0.5, 0.8333, 0.1625], ["Ga", 0.5, 0.3333, 0.1625], ["Ga", 0.6667, 0.6667, 0.1625], ["Ga", 0.8333, 1.0, 0.1625], ["Ga", 0.6667, 0.1667, 0.1625], ["Ga", 0.8333, 0.5, 0.1625], ["Ga", 0.0, 0.8333, 0.1625], ["Ga", 1.0, 0.3333, 0.1625], ["N", 0.0, 0.5, 0.1758], ["N", 0.1667, 0.8333, 0.1758], ["N", 0.0, 0.0, 0.1758], ["N", 0.1667, 0.3333, 0.1758], ["N", 0.3333, 0.6667, 0.1758], ["N", 0.3333, 0.1667, 0.1758], ["N", 0.5, 0.5, 0.1758], ["N", 0.6667, 0.8333, 0.1758], ["N", 0.5, 0.0, 0.1758], ["N", 0.6667, 0.3333, 0.1758], ["N", 0.8333, 0.6667, 0.1758], ["N", 0.8333, 0.1667, 0.1758], ["Ga", 0.0, 0.5, 0.2166], ["Ga", 0.1667, 0.8333, 0.2166], ["Ga", 0.0, 0.0, 0.2166], ["Ga", 0.1667, 0.3333, 0.2166], ["Ga", 0.3333, 0.6667, 0.2166], ["Ga", 0.3333, 0.1667, 0.2166], ["Ga", 0.5, 0.5, 0.2166], ["Ga", 0.6667, 0.8333, 0.2166], ["Ga", 0.5, 0.0, 0.2166], ["Ga", 0.6667, 0.3333, 0.2166], ["Ga", 0.8333, 0.6667, 0.2166], ["Ga", 0.8333, 0.1667, 0.2166], ["N", 0.1667, 0.6667, 0.23], ["N", 0.3333, 1.0, 0.23], ["N", 0.1667, 0.1667, 0.23], ["N", 0.3333, 0.5, 0.23], ["N", 0.5, 0.8333, 0.23], ["N", 0.5, 0.3333, 0.23], ["N", 0.6667, 0.6667, 0.23], ["N", 0.8333, 1.0, 0.23], ["N", 0.6667, 0.1667, 0.23], ["N", 0.8333, 0.5, 0.23], ["N", 0.0, 0.8333, 0.23], ["N", 1.0, 0.3333, 0.23], ["H", 0.3333, 1.0, 0.2513], ["H", 0.1667, 0.1667, 0.2513], ["H", 0.3333, 0.5, 0.2513], ["H", 0.5, 0.8333, 0.2513], ["H", 0.6667, 0.6667, 0.2513], ["H", 0.6667, 0.1667, 0.2513], ["H", 0.8333, 0.5, 0.2513], ["H", 0.0, 0.8333, 0.2513], ["H", 1.0, 0.3333, 0.2513], ["O", 0.203, 0.3524, 0.624], ["O", 0.5081, 0.5034, 0.6216], ["Ti", 0.9228, 0.5856, 0.8217], ["Ca", 0.9243, 0.4369, 0.7109], ["O", 0.0199, 0.7907, 0.9163], ["Ti", 0.7163, 0.8673, 0.8696], ["O", 0.8414, 0.6842, 0.963], ["O", 0.6955, 0.7438, 0.8432], ["Ca", 0.6135, 0.3191, 0.8169], ["O", 0.1049, 0.3578, 0.7898], ["O", 0.1944, 0.7186, 0.8752], ["O", 0.9973, 0.4236, 0.9099], ["Ca", 0.058, 0.488, 0.8641], ["O", 0.0245, 0.4981, 0.9624], ["Ca", 0.6116, 0.0174, 0.6943], ["O", 0.8239, 0.4665, 0.6714], ["Ca", 0.5558, 0.9152, 0.9223], ["O", 0.9273, 0.9506, 0.8699], ["Ti", 0.0012, 0.1367, 0.8826], ["O", 0.1649, 0.5463, 0.7111], ["Ti", 0.311, 0.8209, 0.6451], ["O", 0.2047, 0.8517, 0.7168], ["O", 0.9979, 0.7702, 0.8313], ["O", 0.0265, 0.9492, 0.7378], ["O", 0.1702, 0.8196, 0.6232], ["O", 0.0431, 0.2061, 0.9193], ["O", 0.778, 0.5155, 0.7979], ["Ca", 0.1296, 0.5449, 0.7637], ["O", 0.968, 0.8444, 0.6789], ["O", 0.0132, 0.2655, 0.8587], ["O", 0.5645, 0.1439, 0.912], ["O", 0.4255, 0.8118, 0.6829], ["Ti", 0.2237, 0.2154, 0.6407], ["O", 0.4417, 0.3383, 0.8436], ["Ti", 0.2731, 0.732, 0.706], ["Ca", 0.2039, 0.3598, 0.8292], ["Ca", 0.8605, 0.0168, 0.939], ["O", 0.7685, 0.7604, 0.7239], ["O", 0.8551, 0.1924, 0.961], ["O", 0.088, 0.5948, 0.8111], ["Ca", 0.9772, 0.6818, 0.6505], ["O", 0.0229, 0.9917, 0.9622], ["Ti", 0.6506, 0.0522, 0.8188], ["O", 0.927, 0.2852, 0.6707], ["O", 0.315, 0.14, 0.6192], ["O", 0.0238, 0.069, 0.6249], ["Ca", 0.7516, 0.5768, 0.7559], ["Ca", 0.9021, 0.91, 0.8196], ["O", 0.3553, 0.1601, 0.9591], ["Ca", 0.2409, 0.8379, 0.8163], ["Ti", 0.8024, 0.3297, 0.6468], ["Ti", 0.0852, 0.8212, 0.7453], ["O", 0.1703, 0.1428, 0.8208], ["O", 0.7668, 0.1948, 0.7954], ["Ca", 0.1338, 0.6574, 0.9259], ["Ca", 0.535, 0.5555, 0.862], ["O", 0.3817, 0.2528, 0.6645], ["O", 0.7921, 0.0477, 0.8962], ["Ca", 0.2685, 0.2779, 0.9346], ["Ti", 0.9325, 0.232, 0.7773], ["O", 0.8282, 0.166, 0.6256], ["Ca", 0.154, 0.4884, 0.6548], ["Ti", 0.4946, 0.2148, 0.7444], ["O", 0.1935, 0.164, 0.8814], ["Ti", 0.6542, 0.6607, 0.6338], ["Ti", 0.5232, 0.1664, 0.9464], ["Ca", 0.0841, 0.8634, 0.8729], ["O", 0.6618, 0.8176, 0.6223], ["O", 0.8135, 0.6674, 0.6209], ["O", 0.4906, 0.9226, 0.7965], ["Ti", 0.3567, 0.7125, 0.8794], ["O", 0.3573, 0.755, 0.7452], ["O", 0.8514, 0.4601, 0.8508], ["O", 0.6455, 0.7284, 0.8974], ["O", 0.17, 0.6946, 0.6694], ["Ti", 0.8378, 0.9043, 0.7528], ["O", 0.9456, 0.0706, 0.7747], ["Ca", 0.1914, 0.0397, 0.6958], ["O", 0.665, 0.8414, 0.9591], ["O", 0.1053, 0.1784, 0.671], ["O", 0.619, 0.1982, 0.6699], ["O", 0.3364, 0.9914, 0.6671], ["O", 0.3197, 0.679, 0.6252], ["O", 0.674, 0.9252, 0.7477], ["O", 0.7595, 0.0001, 0.8357], ["O", 0.9369, 0.3224, 0.747], ["O", 0.6704, 0.6487, 0.6719], ["O", 0.1574, 0.8068, 0.9642], ["O", 0.9761, 0.6297, 0.7455], ["Ti", 0.8048, 0.8165, 0.6882], ["O", 0.3194, 0.5487, 0.8613], ["Ca", 0.7461, 0.2227, 0.8799], ["Ti", 0.5087, 0.9118, 0.7583], ["O", 0.6618, 0.3205, 0.9622], ["O", 0.464, 0.2332, 0.7802], ["O", 0.5239, 0.0588, 0.7373], ["O", 0.5097, 0.0086, 0.9623], ["O", 0.8006, 0.983, 0.6776], ["Ti", 0.0132, 0.8251, 0.9512], ["Ca", 0.2011, 0.1188, 0.7725], ["Ca", 0.6431, 0.6455, 0.9393], ["O", 0.6351, 0.3791, 0.7287], ["O", 0.1612, 0.3542, 0.9623], ["O", 0.3562, 0.7077, 0.917], ["O", 0.1829, 0.899, 0.7763], ["O", 0.3297, 0.1749, 0.7308], ["O", 0.6093, 0.1469, 0.8427], ["Ca", 0.598, 0.4087, 0.6836], ["O", 0.9642, 0.4706, 0.6254], ["O", 0.8103, 0.7865, 0.7788], ["Ti", 0.9263, 0.1263, 0.6543], ["O", 0.4661, 0.4707, 0.9595], ["Ti", 0.2876, 0.1607, 0.8491], ["Ti", 0.4563, 0.1363, 0.6469], ["Ti", 0.0058, 0.3421, 0.9423], ["O", 0.6525, 0.3058, 0.6231], ["O", 0.5278, 0.8613, 0.8719], ["O", 0.2888, 0.0022, 0.8492], ["O", 0.4662, 0.9919, 0.624]]}, "definitions": "The barrier for holes is the channel's valence edge less the insulator's, and that for electrons is the insulator's conduction edge less the channel's. By our own rule, the glass's valence edge passes over one filled level for every 20 anions, which in oxides usually puts it 0.2 to 0.7 eV under the highest, and with nitrogen can put it further. Its conduction edge passes over up to as many empty levels that are spread over fewer than ten atoms.", "run_times": ["r²SCAN and HSE06 on the channel's crystal (4 atoms): 11 s on 16 vCPUs (Intel Xeon).", "melt, quench and vibrations of the glass with PET-MAD, 6 runs (105 atoms): 1,193 to 3,010 s each on 4 vCPUs (AMD EPYC, Intel Xeon).", "r²SCAN relaxation of the glass in the DFT code, 6 runs (105 atoms): 126 to 550 s each on 16 vCPUs (AMD EPYC, Intel Xeon).", "levels of the glass in the DFT code, once with HSE06 and twice with dielectric-dependent PBE0, 6 runs (105 atoms): 254 to 736 s each on 16 vCPUs (AMD EPYC, Intel Xeon).", "melt and quench of the insulator on the channel with PET-MAD, 10 runs (287 atoms): 1,494 to 7,200 s each on 16 vCPUs (AMD EPYC).", "r²SCAN relaxation of the stack in the DFT code, 10 runs (377 atoms): 520 to 1,186 s each on 16 vCPUs (AMD EPYC, Intel Xeon)."]}